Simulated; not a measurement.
{"step": "Rh(acac)(cod)* → Rh(cod)* + acac*", "covered_by": "NH*, 6 in the cell, or 3.8 a nm²", "abbreviations": {"acac": "acetylacetonate, C5H7O2", "cod": "1,5-cyclooctadiene, C8H12"}, "face": "Rh(111)", "about": "Part of a network of reactions for the thermal atomic layer deposition of Rh on itself. The slab was cut from the crystal at rev-vdW-DF2's lattice (a = 3.811 Å), and is 6.6 Å thick, with its lowest 50% of atoms held. In rev-vdW-DF2's tests of this slab with Cl, CO and an adatom, a finer k-mesh than the energies' moved an energy of adsorption by up to 0.01 eV (0.6%), a wider cell (where the site was the same) by 0.04 eV (2.1%), and more held layers by 0.06 eV (3.0%), where the percentages are of those energies' mean size. The clean slab has no moment in rev-vdW-DF2, but r²SCAN+rVV10 has a magnetic state that is 3 meV an atom lower, which isn't used.", "method": "Plane-wave PAW DFT in our DFT code. rev-vdW-DF2 made the structures and vibrations, from starts that learned potentials proposed, and r²SCAN+rVV10, optB88-vdW and RPBE are single points on those structures. optB88-vdW is close kin to rev-vdW-DF2, so their agreement shows little. RPBE has no dispersion, so it binds large fragments too weakly, to the slab and to each other. A star marks what is adsorbed. Energies are electronic, with no zero-point energy unless they say so. PET-MAD ran with D3 dispersion. The slab is Rh100, with its lowest 50 atoms held, in a cell of 1.57 nm² by 25 Å, with a dipole correction. Its k-mesh is 2×2 shifted for structures and 3×3 for energies, which are extrapolated from a Gaussian smearing of 0.2 eV. Each energy had a search for lower electronic states. rev-vdW-DF2's also tested for a magnet, and the other methods have spin only where it found one. In a bond or a structure the slab's atoms are marked (s) and the layer's (l), and z is from the slab's highest atom under the layer alone. Atoms count as bonded within 1.22 times the sum of their covalent radii plus 0.1 Å, and hollows of different stacking aren't told apart. Wavenumbers are with the slab held still, so by the reduced mass the stretch of a bond to one of its atoms is too low, by up to about half where that atom is much the lighter. The layer is held still too, so the stretch of a heavy atom's bond to one of its light atoms can be several times too low. The layer's copies are spectators, and whatever the equation names is added to them. Every structure has that same count, which stay whole on the slab but are arranged anew, and its energy is taken against the layer alone, as its own search arranged it, which needn't be the lowest way. What is added can squeeze the spectators into the rest of a small cell, which can cost more than on a wide face at this coverage. Only a metal atom that is added, bare or in a complex, may bond to spectators, and not if one of its ligands is their like. Any other bond to one counts as another species, and so as another step. Whether such a layer would form, or last at a process's temperature, isn't tested here. Each reactant and product is at its lowest found, in a cell of its own with the whole layer. But Rh(acac)(cod)* was sought by landing the free molecule, so a lower form may lie behind a barrier. A path may pass through such a form, and the values still count from the given one.", "the_layer_alone_in_rev-vdW-DF2": {"copies_by_their_bonds": {"N to 3 Rh": 6}}, "search": "The learned potential PET-MAD began 32 scans, tried tops in 144 further arrangements of the spectators, and refined the lowest. DFT tried 3 of its lowest paths, and a lower one may exist. Moves between sites, of the spectators too, are taken to be faster than the step.", "known_errors": ["Against 15 barriers of small molecules on Ru, Rh, Ir and NiAl, derived from measurements (three are those of functionals that match molecular beams, one of them RPBE), the mean absolute error was 0.41 eV (46% of the mean size) in rev-vdW-DF2, 0.50 (55%) in r²SCAN+rVV10, 0.35 (39%) in optB88-vdW and 0.16 (18%) in RPBE. On average rev-vdW-DF2 put the 7 from the gas 0.56 eV (77%) too low, the 5 splittings on the surface 0.29 eV (31%) too low and the 3 recombinations 0.28 eV (22%) too high. In rev-vdW-DF2, 29 differences between them of over 0.2 eV (0.87 on average) were 58% off, and 86% had the right sign. So rev-vdW-DF2 missed our pass mark (0.2 eV and 25%, with differences under 50% off and 85% right in sign). RPBE met it. Trends between faces are barely tested. No measured case had a halogen, a precursor or a large ligand, or was on Mo or a silicide.", "In all 26 whole reactions that were checked against tabulated enthalpies (of metal halides, carbonyls and RuO₄), all four methods put the way from the gaseous precursor to the film too far uphill, by a mean 1.6 to 1.9 eV a molecule (47% to 57% of the mean size). Their spread doesn't show this error, and how it's shared among the steps is unknown.", "That check is of clean faces. Among spectators only two values were checked, water's binding among O on Ru and CO's barrier to burning among O on Rh (with 0.44 of a layer, against the measured 0.5), and the mean absolute error was 0.18 eV (20% of the mean size) in rev-vdW-DF2, 0.33 (37%) in r²SCAN+rVV10, 0.18 (21%) in optB88-vdW and 0.27 (30%) in RPBE. These are too few for a pass.", "A lower arrangement may exist. A fragment that is no step's reactant has seldom had such a start.", "Of 161 random states and tops on covered faces, a search twice as long from another seed found one lower by over 0.1 eV for 29 (18%), by 1.12 eV at most, and only a higher one for 25. It found one for 1 of the 2 that had none.", "In 14 random cases with no spin in the narrower cells, VASP's r²SCAN+rVV10 gave the saddles' heights over their two ends within 0.008 eV of this program's on average (1.0% of their mean size), and 0.04 eV at worst."], "outcome": "The top is a saddle that was converged on DFT's forces, with a negative curvature along its mode. DFT relaxations from its two sides gave the structures before and after it. Those could stop at 0.05 eV/Å, so either may be a shelf and no true minimum. It's the highest point of a path of several stages, not all of which DFT followed. The reactants are still whole on both sides of this saddle, so it only changes how they're bound. A further search went on from there towards the products, and its top lies 0.03 eV lower in rev-vdW-DF2.", "top_above_the_reactants_eV": {"covered": {"rev-vdW-DF2": 0.35, "r²SCAN+rVV10": 0.42, "optB88-vdW": 0.37, "RPBE": 0.35, "range": "0.07 eV, 19% of their mean size (0.07 eV without RPBE)"}, "clean": {"rev-vdW-DF2": 0.35, "r²SCAN+rVV10": 0.48, "optB88-vdW": 0.36, "RPBE": 0.08}}, "top_above_the_free_molecule_eV": {"covered": {"rev-vdW-DF2": -1.57, "r²SCAN+rVV10": -2.18, "optB88-vdW": -1.66, "RPBE": 1.74, "range": "3.92 eV, 219% of their mean size (0.61 eV without RPBE)", "signs": "differ, but only by RPBE's"}, "clean": {"rev-vdW-DF2": -2.33, "r²SCAN+rVV10": -2.9, "optB88-vdW": -2.38, "RPBE": 0.59}}, "rise_of_the_top_from_the_clean_face_eV": {"rev-vdW-DF2": 0.76, "r²SCAN+rVV10": 0.72, "optB88-vdW": 0.72, "RPBE": 1.16, "range": "0.44 eV, 52% of their mean size (0.04 eV without RPBE)", "signs": "agree"}, "rates": {"about": "By transition-state theory, at kT/h over the highest in free energy of the top and the two sides, with no tunnelling, diffusion or count of equivalent paths. Where two fragments meet, a constant is per site, and is to be multiplied by both coverages. The adsorbate's atoms vibrate harmonically on a rigid slab, with imaginary modes and those under 50 cm⁻¹ raised to that, which understates the entropy of what is loosely bound. They leave out the layer's own vibrations and the entropy of its arrangements. The products apart have no energy here, so no rise to them is counted.", "°C": [200, 300, 400], "forward": {"rev-vdW-DF2_zero_point_change_to_the_top_eV": -0.05, "rev-vdW-DF2_prefactor_over_the_top_at_300_°C_per_s": "1.4e+13", "log10_rate_constant_per_s": {"rev-vdW-DF2": [9.8, 10.5, 10.9], "r²SCAN+rVV10": [9.1, 9.9, 10.4], "optB88-vdW": [9.6, 10.3, 10.8], "RPBE": [9.8, 10.5, 10.9], "range": [0.7, 0.6, 0.5], "range_without_RPBE": [0.7, 0.6, 0.5]}}, "from_the_gas": {"about": "Of an ideal gas that is trapped at every collision, and then either leaves or takes this step, on 15 sites a nm². It assumes a free way to where the path begins, which may be a ready hole in the layer, so the real chance may be orders of magnitude lower.", "collisions_per_site_and_s_at_10_Pa": [4600.0, 4200.0, 3800.0], "log10_chance_per_collision_if_the_way_in_is_free": {"rev-vdW-DF2": [0.0, 0.0, 0.0], "r²SCAN+rVV10": [0.0, 0.0, 0.0], "optB88-vdW": [0.0, 0.0, 0.0], "RPBE": [-25.4, -22.2, -19.9], "range": [25.4, 22.2, 19.9], "range_without_RPBE": [0.0, 0.0, 0.0]}}}, "in_rev-vdW-DF2": {"apart": {"Rh(acac)(cod)*": "Rh to 2 Rh; C to 1 Rh (×3); O to 1 Rh (×2)"}, "along_the_path": {"before": {"eV_against_the_top_on_the_structures_mesh": -0.37, "parting_Rh1–O15_Å": 2.11, "bonded": "Rh to 2 Rh; C to 1 Rh (×3); O to 1 Rh (×2)"}, "top": {"eV_against_the_top_on_the_structures_mesh": 0.0, "parting_Rh1–O15_Å": 2.37, "bonded": "Rh to 3 Rh; C to 1 Rh (×3); O to 1 Rh (×2)"}, "after": {"eV_against_the_top_on_the_structures_mesh": -0.05, "parting_Rh1–O15_Å": 2.34, "bonded": "Rh to 3 Rh; C to 1 Rh (×3); O to 1 Rh (×2)"}}, "at_the_top": {"bonds_to_the_slab_Å": {"Rh1–Rh(s)": [2.66, 2.81, 2.86], "C6–Rh(s)": [2.26], "O7–Rh(s)": [2.1], "C8–Rh(s)": [2.2], "C10–Rh(s)": [2.14], "O15–Rh(s)": [2.19]}, "own_bonds_Å": {"C2–C6": 1.52, "C6–O7": 1.34, "C6–C8": 1.44, "C8–C10": 1.48, "C10–C11": 1.52, "Rh1–O15": 2.37, "C10–O15": 1.38, "Rh1–C16": 2.17, "Rh1–C18": 2.15, "C16–C18": 1.42, "C18–C20": 1.51, "C20–C23": 1.53, "Rh1–C26": 2.13, "C23–C26": 1.52, "Rh1–C28": 2.09, "C26–C28": 1.43, "C28–C30": 1.51, "C16–C33": 1.52, "C30–C33": 1.54}, "bader_charge_e": -0.53, "bader_charges_e": {"Rh1": 0.47, "C2": 0.02, "C6": 0.58, "O7": -1.04, "C8": -0.1, "C10": 0.49, "C11": 0.03, "O15": -1.0, "C16": -0.09, "C18": -0.06, "C20": 0.05, "C23": 0.05, "C26": -0.08, "C28": -0.08, "C30": 0.05, "C33": 0.05}, "work_function_eV": {"the_layer_alone": 4.21, "with_it": 3.59}, "wavenumbers_cm-1": "60i 43 53 64 83 93 101 118 156 169 174 178 200 214 239 244 254 266 268 284 317 321 339 364 370 415 434 469 472 479 486 531 556 629 660 672 758 775 791 806 819 836 844 855 868 878 929 936 961 967 976 985 988 994 1000 1054 1068 1070 1132 1148 1150 1160 1189 1198 1207 1221 1270 1275 1283 1310 1315 1327 1328 1330 1346 1388 1405 1410 1411 1413 1424 1425 1431 1432 1451 1460 2774 2879 2880 2894 2904 2913 2931 2941 2950 2963 2964 2977 2984 2985 3016 3028 3032 3033 3045", "to_the_nearest_spectators_Å": ["H4–H(l) 2.20", "H14–H(l) 2.52", "H19–H(l) 2.76"], "structure_Å": "Rh1 0.00 0.00 2.19; C2 -2.11 4.20 3.02; H3 -2.02 3.87 4.07; H4 -1.26 4.85 2.78; H5 -3.05 4.77 2.90; C6 -2.08 2.98 2.12; O7 -0.84 2.51 1.91; C8 -3.28 2.19 2.04; H9 -4.15 2.68 2.49; C10 -3.45 0.73 1.96; C11 -4.39 0.13 2.98; H12 -3.92 0.17 3.98; H13 -4.60 -0.93 2.73; H14 -5.35 0.67 3.02; O15 -2.33 -0.06 1.79; C16 0.02 0.85 4.19; H17 -0.82 1.55 4.21; C18 1.17 1.26 3.48; H19 1.13 2.24 3.00; C20 2.57 0.71 3.66; H21 3.04 1.14 4.57; H22 3.17 1.06 2.80; C23 2.59 -0.83 3.69; H24 3.56 -1.18 3.30; H25 2.50 -1.22 4.71; C26 1.48 -1.40 2.82; H27 1.86 -1.99 1.96; C28 0.19 -1.79 3.26; H29 -0.30 -2.59 2.68; C30 -0.35 -1.60 4.66; H31 -1.45 -1.69 4.61; H32 0.00 -2.43 5.32; C33 0.02 -0.23 5.26; H34 0.99 -0.28 5.76; H35 -0.72 0.03 6.04; Rh(s) -0.18 -1.61 -0.10; Rh(s) -1.54 0.64 -0.14; Rh(s) 1.15 0.70 -0.11; Rh(s) -2.97 3.08 0.05; Rh(s) -0.30 2.99 -0.06; Rh(s) -4.22 0.70 -0.03; H(l) -1.61 6.95 2.21; H(l) -7.02 2.40 2.27; H(l) 2.45 4.54 2.22"}}, "notes": ["On the clean face, the Rh–O distance is already 2.63 Å in the minimum before the saddle, which is past what counts as a bond.", "In RPBE the reactant lies above the free molecule at this structure, so barriers and rates from that state mean little there."], "doubts": ["The barrier to getting through the layer from the gas has no estimate here, and may be what limits this step."], "run_times": ["a search for a fragment's layers with the learned potential PET-MAD (162 atoms): 2,649 s on 16 vCPUs (AMD EPYC).", "anneals by molecular dynamics, and relaxations with a learned potential, and not DFT (112 atoms): 134 s on one shared H100.", "relaxations with a learned potential, and not DFT (112 atoms): 1 s on one shared H100.", "rev-vdW-DF2 relaxation of a slab in our DFT code, 4 runs (112 atoms): 78 to 91 s each on 16 vCPUs (AMD EPYC).", "rev-vdW-DF2 single point on a slab in our DFT code, with a search for lower electronic states, 4 runs (112 to 147 atoms): 61 to 1,188 s each on 16 vCPUs (AMD EPYC).", "a search for a fragment's poses with the learned potential PET-MAD (135 atoms): 2,110 s on 16 vCPUs (AMD EPYC).", "a search for a step's saddles with the learned potential PET-MAD, 3 runs (135 to 147 atoms): 1,518 to 3,631 s each on 16 vCPUs (AMD EPYC).", "a search for a fragment's poses among spectators with the learned potential PET-MAD (147 atoms): 2,399 s on 16 vCPUs (AMD EPYC).", "rev-vdW-DF2 search for a saddle and its ends in our DFT code, with the learned potential PET-MAD choosing the steps, 2 runs (147 atoms): 2,972 to 5,245 s each on 16 vCPUs (Intel Xeon).", "r²SCAN+rVV10 single point on a slab in our DFT code, with a search for lower electronic states, 2 runs (112 to 147 atoms): 282 to 547 s each on 16 vCPUs (AMD EPYC).", "optB88-vdW single point on a slab in our DFT code, with a search for lower electronic states, 2 runs (112 to 147 atoms): 129 to 240 s each on 16 vCPUs (AMD EPYC, Intel Xeon).", "RPBE single point on a slab in our DFT code, with a search for lower electronic states, 2 runs (112 to 147 atoms): 79 to 144 s each on 16 vCPUs (AMD EPYC).", "rev-vdW-DF2 force constants of an adsorbate by finite differences in our DFT code, 6 runs (147 atoms): 1,172 to 6,367 s each on 16 vCPUs (AMD EPYC, Intel Xeon)."]}